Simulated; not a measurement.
{"formula": "NaTb(SO4)2·H2O", "space_group": "P3_121", "property": "surface energy and band edges", "of": {"face": "(0 1 -1 1)", "terminations": ["O, with 2 H at 0.34 Å, O at 0.79 Å, Na at 1.22 Å, SO2 at 1.46 Å, O at 1.96 Å, NaO2 at 2.25 Å, TbSO at 2.66 Å, O3H at 3.16 Å and SO2 at 3.70 Å beneath it as cut", "O, with 2 H at 0.34 Å, O at 0.79 Å, SO2 at 1.46 Å, O at 1.96 Å, NaO2 at 2.25 Å and TbSO at 2.66 Å beneath it as cut"]}, "method": {"name": "r²SCAN on a slab", "program": "our DFT code"}, "notes": ["The cut isn't flat, but goes round some atoms.", "The cut breaks 10.4 Na–O (2.37 to 2.90 Å) and 4.2 Tb–O (2.37 to 2.40 Å) bonds per nm², besides 6.3 H···O (2.22 Å) hydrogen bonds, for the two new faces together.", "The slab's two sides differ, so its energy and stress are their means, and any pair of numbers is in the order of the terminations.", "The slab is bare and stoichiometric. A learned potential (PET-OMat) chose its cut.", "The remaining notes are on the crystal's structure and ground state.", "Tb is calculated as trivalent, with its 4f electrons held in the core, so their moment and levels are left out. Its PAW file is pslibrary's, regenerated with an added f projector that was set by agreement with VASP.", "Tb's filled 4f level can really lie above the anions' bands, and narrow the gap greatly.", "The gap in r²SCAN is usually too narrow, unless a real 4f level lies inside it."], "caution": "Some of these results are doubtful; see the notes after them.", "values": {"mean_surface_energy_J_per_m2": null, "ionisation_energy_eV": null, "electron_affinity_eV": null}, "structure": {"cell": {"a": 6.848, "c": 12.687}, "sites": [["Na", "3a", 0.4733, 0, "1/3"], ["Tb", "3b", 0.4369, 0, "5/6"], ["H", "6c", 0.0425, 0.9506, 0.5432], ["S", "6c", 0.014, 0.4567, 0.4074], ["O", "3b", 0.0878, 0, "5/6"], ["O", "6c", 0.126, 0.3846, 0.9947], ["O", "6c", 0.1274, 0.6209, 0.8503], ["O", "6c", 0.1332, 0.6485, 0.3339], ["O", "6c", 0.1725, 0.414, 0.4682]], "relaxed_in": "r²SCAN", "starting_structure": "a calculated one from the Materials Project", "slab": {"atoms": 135, "thickness_A": 16.1, "surface_cell": {"a": 6.85, "b": 14.42, "gamma": 103.7}}}, "ground_state": {"method": "r²SCAN", "program": "our DFT code", "energy_above_hull_meV_per_atom": 0, "magnetic_order_without_4f_moments": "none"}, "notes_on_the_results": {"notes": ["As cut, the slab has an electric field inside, from a polar cut or from charge that passes between its sides, and it wasn't relaxed. Another termination of this face needn't have one. Such a field tilts a slab's levels, and makes its energy depend on its thickness. So its figures are unreliable, and none is given as a value."], "on_the_method": {"known_error": "None applies, since it gives no value."}}, "run_times": {"this_property": ["The learned potential PET-OMat, first guess at the structure, which DFT may not use (45 atoms): 14 s on 4 vCPUs (AMD EPYC).", "The learned potential PET-OMat, screening and relaxations of candidate slabs, 6 runs: from 8 s (at most 128 atoms) to 28 min (at most 200 atoms, 8 faces) on 16 vCPUs (AMD EPYC), summing to 61 min.", "Our DFT code, r²SCAN single point, 22 runs: from 16 s (90 atoms, 2 k-points, cell with vacuum) to 8.6 min (135 atoms, 32 k-points, cell with vacuum) on 16 vCPUs, summing to 50 min.", "Our DFT code, r²SCAN single point, 4 runs (45 atoms): from 76 s (32 k-points) to 1.7 min (30 k-points) on 4 vCPUs (Intel Xeon), summing to 5.9 min.", "Our DFT code, r²SCAN relaxation in a fixed cell, 8 runs (cell with vacuum): from 57 s (90 atoms, 6 k-points, 12 steps) to 8.4 min (270 atoms, 4 k-points, 9 steps) on 16 vCPUs, summing to 29 min.", "Our DFT code, r²SCAN single point with band energies, 4 runs (cell with vacuum): from 3.9 min (135 atoms, 6 k-points, bands at 17 k-points) to 13 min (270 atoms, 4 k-points, bands at 14 k-points) on 16 vCPUs (Intel Xeon), summing to 31 min.", "Our DFT code, r²SCAN single point with band energies (45 atoms, 18 k-points, bands at 1 k-point): 36 s on 4 vCPUs (Intel Xeon).", "Our DFT code, HSE06 single point with band energies (45 atoms, 18 k-points, bands at 1 k-point): 3.9 min on 16 vCPUs (Intel Xeon).", "Our DFT code, HSE06 single point, 2 runs (90 atoms, 2 k-points, cell with vacuum): 12 to 18 min each on 16 vCPUs.", "Our DFT code, HSE06 single point, 2 runs (180 atoms, 2 k-points, cell with vacuum): 1.7 to 2.1 h each on 32 vCPUs (Intel Xeon).", "Together these used 177 vCPU-hours.", "These runs were for 6 cuts of its faces together."]}}